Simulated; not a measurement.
{"formula": "K9Fe2O7", "space_group": "P2_13", "property": "electric field gradients and quadrupole couplings", "method": {"name": "r²SCAN+U (U = 2.5 eV on Fe)", "program": "dft", "known_error": "In our tests on 74 crystals, none a known magnet or with a U, 83 quadrupole couplings lay typically 10% from the measured ones, but small ones can be far off, and in four salts with nearly degenerate d orbitals Fe's Mössbauer splittings were mostly 1.6 to 3 times too large."}, "notes": ["The gradients are for atoms at rest. Vzz is the tensor's principal value of largest size. A coupling is the size of eQVzz/h, for the isotope's tabulated quadrupole moment Q (Stone, IAEA, INDC(NDS)-0833, 2021). A site's number counts its element's sites in the structure's order.", "The gradients are those of the magnetic state, whose order, uneven filling of the orbitals or slight distortion can give a site a gradient or an asymmetry that the structure's symmetry forbids. Where it makes a site's atoms differ, the largest is given. An NQR line leaves out the hyperfine field of that order, which would split it.", "The remaining notes are on the crystal's structure and ground state.", "In our tests on oxides, the gap in r²SCAN with a U missed measured ones by 0.5 eV on average, and was about as often too wide as too narrow.", "r²SCAN+U can choose the wrong magnetic order, or give one to a crystal that really has none."], "caution": "The crystal's structure or ground state is in some doubt; see the notes after the results.", "structure": {"cell": {"a": 10.942}, "sites": [["K", "4a", 0.0189, 0.0189, 0.0189], ["K", "4a", 0.1823, 0.1823, 0.1823], ["K", "4a", 0.8511, 0.8511, 0.8511], ["K", "12b", 0.0296, 0.788, 0.5837], ["K", "12b", 0.0359, 0.7458, 0.089], ["Fe", "4a", 0.3476, 0.3476, 0.3476], ["Fe", "4a", 0.6775, 0.6775, 0.6775], ["O", "4a", 0.4496, 0.4496, 0.4496], ["O", "12b", 0.0651, 0.6925, 0.3327], ["O", "12b", 0.0921, 0.8169, 0.8451]], "relaxed_in": "r²SCAN+U (U = 2.5 eV on Fe)", "starting_structure": "a calculated one from the Materials Project"}, "values": {"sites": {"K1": {"Vzz_1e21_V_per_m2": -0.09, "asymmetry": 0.0, "Vzz_axis": "along ⟨111⟩", "isotope": "39K", "quadrupole_coupling_size_MHz": 0.132, "highest_NQR_line_MHz": 0.066}, "K2": {"Vzz_1e21_V_per_m2": -2.03, "asymmetry": 0.0, "Vzz_axis": "along ⟨111⟩", "isotope": "39K", "quadrupole_coupling_size_MHz": 2.96, "highest_NQR_line_MHz": 1.48}, "K3": {"Vzz_1e21_V_per_m2": 0.99, "asymmetry": 0.0, "Vzz_axis": "along ⟨111⟩", "isotope": "39K", "quadrupole_coupling_size_MHz": 1.45, "highest_NQR_line_MHz": 0.723}, "K4": {"Vzz_1e21_V_per_m2": -1.99, "asymmetry": 0.43, "Vzz_axis": "at 28° to its shortest bond (to O)", "isotope": "39K", "quadrupole_coupling_size_MHz": 2.9, "highest_NQR_line_MHz": 1.49}, "K5": {"Vzz_1e21_V_per_m2": -3.86, "asymmetry": 0.39, "Vzz_axis": "at 26° to its shortest bond (to O)", "isotope": "39K", "quadrupole_coupling_size_MHz": 5.63, "highest_NQR_line_MHz": 2.89}, "Fe1": {"Vzz_1e21_V_per_m2": 0.031, "asymmetry": 0.0}, "Fe2": {"Vzz_1e21_V_per_m2": 7.27, "asymmetry": 0.0}, "O1": {"Vzz_1e21_V_per_m2": 3.55, "asymmetry": 0.0, "isotope": "17O", "quadrupole_coupling_size_MHz": 2.2, "highest_NQR_line_MHz": 0.66}, "O2": {"Vzz_1e21_V_per_m2": -2.68, "asymmetry": 0.23, "isotope": "17O", "quadrupole_coupling_size_MHz": 1.66, "highest_NQR_line_MHz": 0.492}, "O3": {"Vzz_1e21_V_per_m2": 2.15, "asymmetry": 0.23, "isotope": "17O", "quadrupole_coupling_size_MHz": 1.33, "highest_NQR_line_MHz": 0.396}}}, "ground_state": {"method": "r²SCAN+U", "program": "dft", "energy_above_hull_meV_per_atom": 0, "magnetic_order": "ferromagnetic", "kind_of_order_is_decided_in_this_method": false}, "notes_on_the_results": {"notes": ["The remaining notes are on the crystal's structure and ground state.", "The magnetic order is undecided, since the lowest states are too close to rank with confidence.", "The gap depends on the order: in r²SCAN+U and on the same k-points, another state, with opposed spins and no net moment, has a gap that is 0.18 eV wider.", "The electrons with a U may settle in several states, and this is the lowest that a search found in this cell."]}, "run_times": {"this_property": ["r²SCAN+U single point with electric field gradients (72 atoms, 32 k-points, spin-polarised): 3.2 min on 16 vCPUs (Intel Xeon)."]}}